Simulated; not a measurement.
{"formula": "LiCaMoO4Cl", "space_group": "P2_1/m", "property": "electric field gradients and quadrupole couplings", "method": {"name": "r²SCAN", "program": "dft", "known_error": "In our tests on 74 crystals, 83 quadrupole couplings of various elements lay typically 10% from the measured ones, and within 25% four times in five, though small ones can be far off."}, "notes": ["The gradients are for atoms at rest. Vzz is the tensor's principal value of largest size. A coupling is the size of eQVzz/h, for the isotope's tabulated quadrupole moment Q (Stone, IAEA, INDC(NDS)-0833, 2021). A site's number counts its element's sites in the structure's order.", "The remaining notes are on the crystal's structure and ground state.", "In a wide-gap oxide of Ti, V, Nb, Ta, Mo or W, the gap in r²SCAN is typically 0 to 15% below the measured edge of absorption, by our tests."], "structure": {"cell": {"a": 5.3, "b": 7.322, "c": 7.464, "beta": 91.82}, "sites": [["Li", "2a", 0, 0, 0], ["Ca", "2e", 0.3267, 0.25, 0.2679], ["Mo", "2e", 0.5201, 0.25, 0.7854], ["O", "2e", 0.2736, 0.25, 0.9413], ["O", "2e", 0.3832, 0.25, 0.5691], ["O", "4f", 0.2877, 0.5529, 0.1866], ["Cl", "2e", 0.8228, 0.25, 0.2134]], "relaxed_in": "r²SCAN", "starting_structure": "a calculated one from the Open Quantum Materials Database"}, "values": {"sites": {"Li": {"Vzz_1e21_V_per_m2": -0.172, "asymmetry": 0.35, "isotope": "7Li", "quadrupole_coupling_size_MHz": 0.166, "highest_NQR_line_MHz": 0.085}, "Ca": {"Vzz_1e21_V_per_m2": 2.35, "asymmetry": 0.26, "isotope": "43Ca", "quadrupole_coupling_size_MHz": 2.32, "highest_NQR_line_MHz": 0.494}, "Mo": {"Vzz_1e21_V_per_m2": -2.01, "asymmetry": 0.66, "isotope": "95Mo", "quadrupole_coupling_size_MHz": 1.07, "highest_NQR_line_MHz": 0.299}, "O1": {"Vzz_1e21_V_per_m2": 2.27, "asymmetry": 0.26, "isotope": "17O", "quadrupole_coupling_size_MHz": 1.41, "highest_NQR_line_MHz": 0.417}, "O2": {"Vzz_1e21_V_per_m2": 1.76, "asymmetry": 0.42, "isotope": "17O", "quadrupole_coupling_size_MHz": 1.09, "highest_NQR_line_MHz": 0.317}, "O3": {"Vzz_1e21_V_per_m2": 2.38, "asymmetry": 0.33, "isotope": "17O", "quadrupole_coupling_size_MHz": 1.47, "highest_NQR_line_MHz": 0.433}, "Cl": {"Vzz_1e21_V_per_m2": 2.48, "asymmetry": 0.46, "Vzz_axis": "towards a neighbouring Ca", "isotope": "35Cl", "quadrupole_coupling_size_MHz": 4.89, "highest_NQR_line_MHz": 2.53}}}, "ground_state": {"method": "r²SCAN", "program": "dft", "energy_above_hull_meV_per_atom": 57, "magnetic_order": "none"}, "notes_on_the_results": {"notes": ["By Löwdin's projections, Cl's p orbital along the axis of Vzz holds 1.82 electrons, and the two across it 1.90 each on average. These counts move charge from anions to cations, so they compare only between sites with like neighbours, and to about 0.03 electron. In our tests an imbalance of under 0.2 electron followed the gradient poorly."]}, "run_times": {"this_property": ["r²SCAN single point with electric field gradients (16 atoms, 128 k-points): 11 s on 16 vCPUs (Intel Xeon).", "r²SCAN single point (16 atoms, 128 k-points): 16 s on 16 vCPUs (Intel Xeon).", "Together these used 7.2 vCPU-minutes."]}}